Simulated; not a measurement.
{"formula": "Ag5CoF8", "space_group": "I-4", "property": "electric field gradients and quadrupole couplings", "method": {"name": "r²SCAN+U (U = 2.3 eV on Co)", "program": "dft", "known_error": "In our tests on 74 crystals, none a known magnet or with a U, 83 quadrupole couplings lay typically 10% from the measured ones, but small ones can be far off, and in four salts with nearly degenerate d orbitals Fe's Mössbauer splittings were mostly 1.6 to 3 times too large."}, "notes": ["The gradients are for atoms at rest. Vzz is the tensor's principal value of largest size. A coupling is the size of eQVzz/h, for the isotope's tabulated quadrupole moment Q (Stone, IAEA, INDC(NDS)-0833, 2021). A site's number counts its element's sites in the structure's order.", "The gradients are those of the magnetic state, whose order, uneven filling of the orbitals or slight distortion can give a site a gradient or an asymmetry that the structure's symmetry forbids. Where it makes a site's atoms differ, the largest is given. An NQR line leaves out the hyperfine field of that order, which would split it.", "The remaining notes are on the crystal's structure and ground state.", "r²SCAN+U can choose the wrong magnetic order, or give one to a crystal that really has none."], "caution": "The crystal's structure or ground state is in some doubt; see the notes after the results.", "structure": {"cell": {"a": 6.798, "c": 7.908}, "sites": [["Ag", "2a", 0, 0, 0], ["Ag", "8g", 0.0795, 0.2555, 0.6388], ["Co", "2c", 0, 0.5, 0.25], ["F", "8g", 0.0562, 0.2203, 0.3138], ["F", "8g", 0.0568, 0.3055, 0.9787]], "relaxed_in": "r²SCAN+U (U = 2.3 eV on Co)", "starting_structure": "a calculated one from the Alexandria database"}, "values": {"sites": {"Ag1": {"Vzz_1e21_V_per_m2": -4.58, "asymmetry": 0.0}, "Ag2": {"Vzz_1e21_V_per_m2": 5.83, "asymmetry": 0.77}, "Co": {"Vzz_1e21_V_per_m2": 9.66, "asymmetry": 0.0, "Vzz_axis": "along c", "isotope": "59Co", "quadrupole_coupling_size_MHz": 98.1, "highest_NQR_line_MHz": 21.0}, "F1": {"Vzz_1e21_V_per_m2": 5.09, "asymmetry": 0.64}, "F2": {"Vzz_1e21_V_per_m2": 8.29, "asymmetry": 0.37}}}, "ground_state": {"method": "r²SCAN+U", "program": "dft", "energy_above_hull_meV_per_atom": 40, "magnetic_order": "ferromagnetic"}, "notes_on_the_results": {"notes": ["By Löwdin's projections, Co's d orbitals hold 7.14 electrons, and dxy + dx²−y² − (dxz + dyz)/2 − dz² is +0.09, with z along the axis of Vzz. These counts move charge from anions to cations, so they compare only between sites with like neighbours, and to about 0.03 electron. A positive imbalance makes Vzz more positive, but uneven p orbitals, which aren't counted, often outweigh it.", "The remaining notes are on the crystal's structure and ground state.", "The crystal's relaxation moved far from the starting structure.", "The electrons with a U may settle in several states, and this is the lowest that a search found in this cell.", "The crystal has moments on Ag, which has no U, and in our tests on such compounds the gap in r²SCAN+U was typically a third of HSE06's."]}, "run_times": {"this_property": ["r²SCAN+U single point with electric field gradients (14 atoms, 256 k-points, spin-polarised): 27 s on 16 vCPUs (AMD EPYC).", "r²SCAN+U single point (14 atoms, 256 k-points, spin-polarised): 38 s on 16 vCPUs (Intel Xeon).", "Together these used 17 vCPU-minutes."]}}